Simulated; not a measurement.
{"formula": "NbMnP", "space_group": "Pnma", "property": "magnetic ordering temperature, exchange couplings and magnons", "method": {"name": "r²SCAN linear response, with a classical Monte Carlo", "program": "The DFT code and UppASD 6.0.2"}, "notes": ["The spins are turned slightly, with all the electrons free to relax, and the energy is mapped on E = −Σ J e·e over pairs of unit vectors, so a positive J favours parallel spins.", "The Curie–Weiss temperature is much rougher than an ordering temperature, and can have the wrong sign where couplings compete.", "A coupling's neighbours are the number of such pairs that an atom of its first site has, on average.", "The remaining notes are on the crystal's structure and ground state.", "r²SCAN can give a metal moments that are too large, or that the real one lacks, and can choose the wrong order."], "caution": "Some of these results are doubtful; see the notes after them.", "values": {"neel_temperature_K": 550, "mean_field_temperature_K": 805, "curie_weiss_temperature_K": 155, "model_keeps_the_order": true, "magnon_bandwidth_meV": null, "mean_spins_with_what_they_induce_μB": {"Mn": 2.33}, "chief_couplings": [{"pair": "Mn–Mn", "distance_Å": 2.63, "neighbours": 2, "spins": "parallel", "J_meV": 40.3}, {"pair": "Mn–Mn", "distance_Å": 3.5, "neighbours": 2, "spins": "parallel", "J_meV": 23.4}, {"pair": "Mn–Mn", "distance_Å": 4.19, "neighbours": 2, "spins": "opposed", "J_meV": -17.6}, {"pair": "Mn–Mn", "distance_Å": 4.33, "neighbours": 4, "spins": "opposed", "J_meV": 10.5}, {"pair": "Mn–Mn", "distance_Å": 5.46, "neighbours": 4, "spins": "opposed", "J_meV": -17.7}, {"pair": "Mn–Mn", "distance_Å": 5.57, "neighbours": 2, "spins": "opposed", "J_meV": -9.3}]}, "structure": {"cell": {"a": 6.22, "b": 3.504, "c": 7.421}, "sites": [["Nb", "4c", 0.0331, 0.25, 0.1669], ["Mn", "4c", 0.1393, 0.25, 0.5612], ["P", "4c", 0.2671, 0.25, 0.8679]], "relaxed_in": "r²SCAN", "starting_structure": "a calculated one from the Materials Project"}, "measured": ["The measured magnetic order is antiferromagnetic, noncollinear, with the cell not enlarged (quoted by Kotegawa et al., arXiv:2305.02028, 2023).", "The measured Néel temperature is 233 K (quoted by Kotegawa et al., arXiv:2305.02028, 2023).", "A real order can be non-collinear, or repeat over a longer distance than any of the few arrangements that are calculated."], "ground_state": {"method": "r²SCAN", "program": "dft", "energy_above_hull_meV_per_atom": 0, "magnetic_order": "antiferromagnetic"}, "notes_on_the_results": {"notes": ["In this calculation it is a metal.", "All of one atom's couplings add up to: Mn +208 meV. In such a sum each counts as positive where it favours this order. The model fades them out between 12 and 24 Å, and each sum is of the faded ones, though the chief couplings are given whole. In the model, parallel spins lie 84 meV per spin above this order, with the structure held.", "Cooled in UppASD, the model ends in a spiral or canted state, 0.25 meV per spin below this order. That gain is only 0.2% of the cooled state's energy. In that state the Mn–Mn pairs at 4.33 Å that are opposed in this order have a mean cosine of −0.88, and the Mn–Mn pairs at 5.46 Å that are opposed in this order have a mean cosine of −0.96. That is so near to this order that it counts as the same. But the DFT code, with all the couplings that its k-mesh gives and none faded out, warned that the order is unstable. So it is doubtful that the order holds, though the model keeps it.", "Couplings that oppose this order cancel 38% of those that favour it. The Monte Carlo's figure is sensitive to errors in that share.", "Since this order isn't stable in the model, it has no magnons.", "The response is on a k-mesh of 576 points, with a smearing of 0.1 eV.", "A metal's distant couplings converge slowly. In our test on 142 metals of up to 16 atoms, by the force theorem, a k-mesh 1.5 times as fine, with the couplings faded out by 36 Å, changed the mean-field temperature by a median 1%. It changed those stiffnesses and magnon speeds that we would give as values by a median 3%, and one in ten by over 14%, and it reversed the order's stability against small turns in 9 of the metals."]}, "run_times": {"this_property": ["r²SCAN single point (12 atoms, 96 k-points, spin-polarised, light settings): 41 s on 4 vCPUs (Intel Xeon).", "r²SCAN single point with exchange couplings (12 atoms, 576 k-points, spin-polarised): 3.3 min on 16 vCPUs (AMD EPYC).", "UppASD, classical Heisenberg Monte Carlo temperature scan with the model's ground state (4 spins and 2,876 couplings per cell, supercells of some thousands of spins): 15 min on 4 vCPUs (AMD EPYC).", "Together these used 2.0 vCPU-hours."]}}